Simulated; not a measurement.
{"formula": "FeSbTe", "space_group": "Pmn2_1", "property": "electric field gradients and quadrupole couplings", "method": {"name": "r²SCAN", "program": "dft", "known_error": "In our tests on 74 crystals, none a known magnet or with a U, 83 quadrupole couplings lay typically 10% from the measured ones, but small ones can be far off, and in four salts with nearly degenerate d orbitals Fe's Mössbauer splittings were mostly 1.6 to 3 times too large."}, "notes": ["The gradients are for atoms at rest. Vzz is the tensor's principal value of largest size. A coupling is the size of eQVzz/h, for the isotope's tabulated quadrupole moment Q (Stone, IAEA, INDC(NDS)-0833, 2021).", "Spin–orbit coupling is left out, which can move the gradients at and beside Sb and Te. In our tests it moved some heavy elements' by next to nothing, and Bi's in Bi₂Se₃ by over half.", "The gradients are those of the magnetic state, whose order, uneven filling of the orbitals or slight distortion can give a site a gradient or an asymmetry that the structure's symmetry forbids. Where it makes a site's atoms differ, the largest is given. An NQR line leaves out the hyperfine field of that order, which would split it.", "The remaining notes are on the crystal's structure and ground state.", "r²SCAN can give a metal moments that are too large, or that the real one lacks, and can choose the wrong order."], "caution": "Some of these results are doubtful; see the notes after them.", "structure": {"cell": {"a": 3.664, "b": 6.412, "c": 5.455}, "sites": [["Fe", "2a", 0, 0.2474, 0], ["Sb", "2a", 0, 0.603, 0.2119], ["Te", "2a", 0, 0.8868, 0.7979]], "relaxed_in": "r²SCAN", "starting_structure": "a calculated one from the Open Quantum Materials Database"}, "values": {"sites": {"Fe": {"Vzz_1e21_V_per_m2": -8.25, "asymmetry": 0.6}, "Sb": {"Vzz_1e21_V_per_m2": 27.9, "asymmetry": 0.71, "Vzz_axis": "at 79° to its shortest bond (to Fe)", "isotope": "121Sb", "quadrupole_coupling_size_MHz": 367, "highest_NQR_line_MHz": 102}, "Te": {"Vzz_1e21_V_per_m2": 12.5, "asymmetry": 0.21}}}, "ground_state": {"method": "r²SCAN", "program": "dft", "energy_above_hull_meV_per_atom": 78, "magnetic_order": "antiferromagnetic"}, "notes_on_the_results": {"notes": ["By Löwdin's projections, Sb's p orbital along the axis of Vzz holds 0.95 electrons, and the two across it 1.21 each on average. These counts move charge from anions to cations, so they compare only between sites with like neighbours, and to about 0.03 electron. In our tests such counts followed large changes of a gradient, but not always those of about 10%.", "At Fe and Te, a coarser mesh of k-points may change the gradient by up to a quarter, or by 0.04 × 10²¹ V/m² where it is small.", "The remaining notes are on the crystal's structure and ground state.", "The ground state's bands, in r²SCAN, touch or overlap only slightly, and that functional can close a real gap."]}, "run_times": {"this_property": ["r²SCAN single point with electric field gradients, 2 runs (6 atoms, spin-polarised): 2.2 min (1,456 k-points) and 6.2 min (3,146 k-points) on 16 vCPUs (Intel Xeon).", "r²SCAN single point (6 atoms, 672 k-points, spin-polarised): 1.8 min on 16 vCPUs (Intel Xeon).", "Together these used 2.7 vCPU-hours."]}}